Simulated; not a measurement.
{"formula": "CaAu6Zn6", "space_group": "Immm", "property": "relaxed structure and formation energy", "method": {"name": "r²SCAN", "program": "dft", "known_error": "On alloys and other crystals with few anions or none in our tests, it missed measured formation enthalpies by 0.05 eV per atom and volumes by 1.5% on average. Its competing phases and elements may have used any of our builds. Put on one zero, their energies agreed within 0.13 meV per atom in nine of ten, but about one magnetic run in fifty ended in another state."}, "notes": ["A learned potential took the relaxation's first steps, and DFT finished it. No distortion of lower symmetry was looked for, except any that an order of spins or orbitals brings, so the crystal may be unstable against one.", "The values with spin–orbit coupling rest on a further run, with no atom moved. All the others leave it out.", "The hull is built from a list of measured and predicted phases of these elements, in the same method. Most of those were relaxed by a learned potential and then loosely by DFT, which in a few left the potential's cell as it was.", "In our tests the cohesive energies of 22 transition metals missed by 0.4 eV per atom on average, and a compound carries its elements' errors in proportion.", "The states at the Fermi level are averaged over about 0.1 eV.", "A label such as Au1 counts that element's sites, in the structure's order.", "The formation energy is relative to fcc Ca, fcc Au and hcp Zn."], "caution": "Some of these results are doubtful; see the notes after them.", "structure": {"cell": {"a": 5.191, "b": 8.985, "c": 9.297}, "sites": [["Ca", "2a", 0, 0, 0], ["Au", "4g", 0, 0.3366, 0], ["Au", "4i", 0, 0, 0.3429], ["Au", "4j", 0.5, 0, 0.1801], ["Zn", "4h", 0, 0.2622, 0.5], ["Zn", "8k", 0.25, 0.25, 0.25]], "relaxed_in": "r²SCAN", "before_relaxation": {"source": "a calculated one from the Alexandria database", "space_group": "Immm", "cell": {"a": 5.263, "b": 9.118, "c": 9.382}, "sites": [["Ca", "2a", 0, 0, 0], ["Au", "4g", 0, 0.3379, 0], ["Au", "4i", 0, 0, 0.3413], ["Au", "4j", 0.5, 0, 0.1798], ["Zn", "4h", 0, 0.2618, 0.5], ["Zn", "8k", 0.25, 0.25, 0.25]]}}, "values": {"formation_energy_eV_per_atom": -0.369, "energy_above_hull_meV_per_atom": 0, "cohesive_energy_eV_per_atom": 2.79, "band_gap_eV": 0.0, "states_at_fermi_level_per_eV_per_atom": 0.27, "unenhanced_sommerfeld_coefficient_mJ_per_K2_per_mol_of_atoms": 0.63, "density_g_per_cm3": 12.36, "volume_Å3_per_atom": 16.68, "magnetic_order": "none", "formation_energy_with_spin_orbit_eV_per_atom": -0.372, "band_gap_with_spin_orbit_eV": 0.0, "states_at_fermi_level_with_spin_orbit_per_eV_per_atom": 0.26, "dimensions_of_bonding": 3, "is_polar": false, "nearest_neighbours_Å": {"Zn–Zn": 2.6, "Au–Zn": 2.67, "Ca–Au": 3.02}, "neighbours": {"Ca": "8 Au (2 at 3.02, 4 at 3.09 and 2 at 3.19 Å) and 12 Zn (4 at 3.36 and 8 at 3.48 Å)", "Au1": "6 Zn (2 at 2.74 and 4 at 2.77 Å), 7 Au (1 at 2.94 and 6 at 3.32 Å) and 1 Ca at 3.02 Å", "Au2": "6 Zn (4 at 2.73 and 2 at 2.77 Å), 7 Au (1 at 2.92, 2 at 3.00 and 4 at 3.32 Å) and 1 Ca at 3.19 Å", "Au3": "6 Zn (4 at 2.67 and 2 at 2.71 Å), 5 Au (2 at 3.00, 2 at 3.32 and 1 at 3.35 Å) and 2 Ca at 3.09 Å", "Zn1": "4 Zn at 2.66 Å, 6 Au (2 at 2.71, 2 at 2.74 and 2 at 2.77 Å) and 2 Ca at 3.36 Å [distorted icosahedron]", "Zn2": "4 Zn (2 at 2.60 and 2 at 2.66 Å), 6 Au (2 at 2.67, 2 at 2.73 and 2 at 2.77 Å) and 2 Ca at 3.48 Å [icosahedron]"}, "lowest_mixture_of_other_formulas": [{"formula": "Au2Zn3", "space_group": "Cmcm", "share_of_atoms": 0.577, "formation_energy_eV_per_atom": -0.211, "structure_is_from": "Alexandria"}, {"formula": "Ca2Au6Zn3", "space_group": "R-3c", "share_of_atoms": 0.423, "formation_energy_eV_per_atom": -0.567, "structure_is_by_analogy": true}], "energy_above_that_mixture_meV_per_atom": -7}, "notes_on_the_results": {"notes": ["Learned potentials relaxed some other structures of this formula and put them higher, and DFT didn't calculate them, so one may still be lower. The nearest is in space group P6/mmm, and is estimated to lie about 10 meV per atom higher.", "The relaxed crystal is itself among the listed phases, one from OQMD.", "No lower state came from starting with parallel spins."]}, "run_times": {"relaxation_and_ground_state": ["The learned potential PET-MAD, first guess at the structure, which DFT may not use (13 atoms): 12 s on 4 vCPUs (AMD EPYC).", "r²SCAN single point, 4 runs (13 atoms): from 14 s (160 k-points, light settings) to 26 s (160 k-points, spin-polarised, light settings) on 4 vCPUs, summing to 75 s.", "r²SCAN single point (13 atoms, 500 k-points): 16 s on 16 vCPUs (AMD EPYC).", "r²SCAN relaxation, 2 runs (13 atoms, 5 steps): 13 s (180 k-points) and 26 s (500 k-points) on 16 vCPUs (AMD EPYC).", "r²SCAN single point with band energies (13 atoms, 256 k-points, bands at 228 k-points): 21 s on 16 vCPUs (AMD EPYC).", "r²SCAN single point with density of states (13 atoms, 144 k-points, 1,152-point k-mesh for the density of states): 18 s on 16 vCPUs (AMD EPYC).", "r²SCAN+SOC single point with density of states (13 atoms, 144 k-points, 1,152-point k-mesh for the density of states): 77 s on 16 vCPUs (AMD EPYC).", "Together these used 51 vCPU-minutes."]}}